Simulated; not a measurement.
{"formula": "Sr12Au6N", "space_group": "R-3", "property": "relaxed structure and formation energy", "method": {"name": "r²SCAN", "program": "dft", "known_error": "On alloys and other crystals with few anions or none in our tests, it missed measured formation enthalpies by 0.05 eV per atom and volumes by 1.5% on average. Its competing phases and elements may have used any of our builds. Put on one zero, their energies agreed within 0.13 meV per atom in nine of ten, but about one magnetic run in fifty ended in another state."}, "notes": ["A learned potential took the relaxation's first steps, and DFT finished it. No distortion of lower symmetry was looked for, except any that an order of spins or orbitals brings, so the crystal may be unstable against one.", "The values with spin–orbit coupling rest on a further run, with no atom moved. All the others leave it out.", "The hull is built from a list of measured and predicted phases of these elements, in the same method. Most of those were relaxed by a learned potential and then loosely by DFT, which in a few left the potential's cell as it was.", "In our tests the cohesive energies of 22 transition metals missed by 0.4 eV per atom on average, and a compound carries its elements' errors in proportion.", "The states at the Fermi level are averaged over about 0.1 eV.", "A label such as Sr1 counts that element's sites, in the structure's order.", "The formation energy is relative to fcc Sr (ferromagnetic in r²SCAN, unlike the real metal; the moments lower that metal by about 8 meV per Sr atom), fcc Au and N₂ molecules.", "Our list of phases has no other structure of this formula, so none was compared."], "values": {"formation_energy_eV_per_atom": -0.62, "energy_above_hull_meV_per_atom": 39, "cohesive_energy_eV_per_atom": 3.09, "band_gap_eV": 0.0, "states_at_fermi_level_per_eV_per_atom": 0.52, "unenhanced_sommerfeld_coefficient_mJ_per_K2_per_mol_of_atoms": 1.22, "density_g_per_cm3": 5.57, "volume_Å3_per_atom": 35.27, "magnetic_order": "none", "formation_energy_with_spin_orbit_eV_per_atom": -0.623, "band_gap_with_spin_orbit_eV": 0.0, "states_at_fermi_level_with_spin_orbit_per_eV_per_atom": 0.51, "dimensions_of_bonding": 3, "is_polar": false, "nearest_neighbours_Å": {"Sr–N": 2.66, "Sr–Au": 3.03}, "neighbours": {"Sr1": "4 Au at 3.03 to 3.32 Å and 3 Sr (1 at 3.78 and 2 at 3.84 Å)", "Sr2": "1 N at 2.66 Å and 3 Au (1 at 3.23, 1 at 3.24 and 1 at 3.46 Å)", "Au": "7 Sr at 3.03 to 3.46 Å", "N": "6 Sr at 2.66 Å [NSr₆ octahedron, angles 86 to 94°]"}, "shortest_distances_of_other_pairs_Å": {"Sr–Sr": 3.64}, "lowest_mixture_of_other_formulas": [{"formula": "Sr3Au2", "space_group": "R-3", "share_of_atoms": 0.526, "formation_energy_eV_per_atom": -0.693, "structure_is_from": "the Materials Project"}, {"formula": "Sr2Au", "space_group": "Pbca", "share_of_atoms": 0.316, "formation_energy_eV_per_atom": -0.59, "structure_is_by_analogy": true}, {"formula": "Sr2N", "space_group": "R-3m", "share_of_atoms": 0.158, "formation_energy_eV_per_atom": -0.683, "structure_is_from": "the Materials Project"}], "energy_above_that_mixture_meV_per_atom": 39}, "structure": {"cell": {"a": 13.507, "c": 12.724}, "sites": [["Sr", "18f", 0.0303, 0.2188, 0.3956], ["Sr", "18f", 0.0434, 0.1835, 0.8873], ["Au", "18f", 0.053, 0.2728, 0.6487], ["N", "3a", 0, 0, 0]], "relaxed_in": "r²SCAN", "before_relaxation": {"source": "a calculated one from the Alexandria database", "space_group": "R-3", "cell": {"a": 13.618, "c": 12.827}, "sites": [["Sr", "18f", 0.031, 0.2174, 0.3948], ["Sr", "18f", 0.043, 0.1834, 0.8869], ["Au", "18f", 0.0527, 0.273, 0.6487], ["N", "3a", 0, 0, 0]]}}, "notes_on_the_results": {"notes": ["No lower state came from starting with parallel spins."]}, "run_times": {"relaxation_and_ground_state": ["The learned potential PET-MAD, first guess at the structure, which DFT may not use (19 atoms): 16 s on 4 vCPUs (AMD EPYC).", "r²SCAN single point, 3 runs (19 atoms, spin-polarised): from 20 s (54 k-points, light settings) to 28 s (3×3×3 k-mesh) on 16 vCPUs (Intel Xeon), summing to 74 s.", "r²SCAN single point (19 atoms, 54 k-points, light settings): 65 s on 4 vCPUs (Intel Xeon).", "r²SCAN relaxation, 2 runs (19 atoms): 20 s (81 k-points, 6 steps) and 37 s (160 k-points, 2 steps) on 16 vCPUs.", "r²SCAN single point with band energies (19 atoms, 81 k-points, bands at 79 k-points): 1.7 min on 16 vCPUs (Intel Xeon).", "r²SCAN single point with density of states (19 atoms, 54 k-points, 432-point k-mesh for the density of states): 27 s on 16 vCPUs (Intel Xeon).", "r²SCAN+SOC single point with density of states (19 atoms, 54 k-points, 432-point k-mesh for the density of states): 2.9 min on 16 vCPUs (Intel Xeon).", "Together these used 2.0 vCPU-hours."]}}